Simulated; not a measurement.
{"formula": "C13H9N3O", "space_group": "Cc", "property": "band gap", "method": {"name": "HSE06, without phonons or spin–orbit coupling, but for the values that name the coupling", "program": "dft", "known_error": ""}, "notes": ["Coordinates of k are in the reciprocal axes of the conventional cell."], "values": {"band_gap_eV": 2.33, "gap_type": "indirect", "valence_top_at": "zone-boundary point k = (0, 1, 0)", "conduction_bottom_at": "Γ", "least_direct_gap_eV": 2.36, "least_direct_gap_at": "Γ", "band_gap_with_spin_orbit_eV": 2.33}, "structure": {"cell": {"a": 6.312, "b": 10.433, "c": 15.534, "beta": 90.27}, "sites": [["C", "4a", 0, -0.0066, 0], ["C", "4a", 0.0277, 0.0256, 0.7542], ["C", "4a", 0.0712, 0.251, 0.0385], ["C", "4a", 0.0708, 0.1543, 0.7727], ["C", "4a", 0.1658, 0.0714, 0.2827], ["C", "4a", 0.1783, 0.0273, 0.0467], ["C", "4a", 0.2169, 0.1568, 0.0649], ["C", "4a", 0.2492, 0.1854, 0.82], ["C", "4a", 0.3402, 0.4935, 0.7086], ["C", "4a", 0.3443, 0.0393, 0.3293], ["C", "4a", 0.3566, 0.4128, 0.4717], ["C", "4a", 0.3875, 0.0895, 0.8487], ["C", "4a", 0.3937, 0.2835, 0.4928], ["H", "4a", 0.1051, 0.3501, 0.0543], ["H", "4a", 0.1298, 0.1707, 0.2685], ["H", "4a", 0.2887, 0.0448, 0.5695], ["H", "4a", 0.2833, 0.2842, 0.837], ["H", "4a", 0.2806, 0.2123, 0.4714], ["H", "4a", 0.4518, 0.1122, 0.3526], ["H", "4a", 0.4836, 0.1265, 0.1244], ["H", "4a", 0.4678, 0.3938, 0.9846], ["H", "4a", 0.464, 0.2724, 0.2494], ["O", "4a", 0.3889, 0.1975, 0.1073], ["N", "4a", 0.0622, 0.3674, 0.3965], ["N", "4a", 0.184, 0.4553, 0.4237], ["N", "4a", 0.185, 0.468, 0.6726]], "relaxed_in": "r²SCAN+rVV10", "starting_structure": "a measured one from the Crystallography Open Database"}, "ground_state": {"method": "r²SCAN+rVV10", "program": "dft", "energy_above_hull_meV_per_atom": 294, "band_gap_eV": 1.73, "magnetic_order": "none"}, "notes_on_the_results": {"notes": ["Spin–orbit coupling doesn't change the gap in r²SCAN on this structure, and so is taken not to change HSE06's.", "The remaining notes are on the crystal's structure and ground state.", "Its volume ends 8% smaller than in the measured structure from which it began. The calculation leaves out thermal and zero-point expansion."]}, "run_times": {"this_property": ["HSE06 single point with band energies (52 atoms, 30 k-points, bands at 4 k-points): 44 s on 32 vCPUs (AMD EPYC).", "r²SCAN single point, 2 runs (52 atoms): 10 s (24 k-points) and 17 s (72 k-points) on 16 vCPUs (AMD EPYC).", "r²SCAN single point with band energies, 2 runs (52 atoms, 24 k-points): 9 s (bands at 20 k-points) and 19 s (bands at 49 k-points) on 16 vCPUs (AMD EPYC).", "r²SCAN+SOC single point with band energies (52 atoms, 24 k-points, with a search for the band edges over many further k-points): 87 s on 16 vCPUs (AMD EPYC).", "Together these used 61 vCPU-minutes.", "Of these, the runs added for a study of the band edges with spin–orbit coupling (methods run: r²SCAN, r²SCAN+SOC) used 38 vCPU-minutes.", "A calculation may also rest on runs that weren't added for it."]}}